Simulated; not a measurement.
{"formula": "VPd6Ag3", "space_group": "P2_1/m", "property": "relaxed structure and formation energy", "method": {"name": "r²SCAN", "program": "dft", "known_error": "On magnetic metals in our tests, it missed measured formation enthalpies by 0.08 eV per atom and volumes by 2% on average. Its competing phases and elements may have used any of our builds. Put on one zero, their energies agreed within 0.13 meV per atom in nine of ten, but about one magnetic run in fifty ended in another state."}, "notes": ["A learned potential took the relaxation's first steps, and DFT finished it. No distortion of lower symmetry was looked for, except any that an order of spins or orbitals brings, so the crystal may be unstable against one.", "The hull is built from a list of measured and predicted phases of these elements, in the same method. Most of those were relaxed by a learned potential and then loosely by DFT, which in a few left the potential's cell as it was.", "In our tests the cohesive energies of 22 transition metals missed by 0.4 eV per atom on average, and a compound carries its elements' errors in proportion.", "The states at the Fermi level are averaged over about 0.1 eV.", "A label such as Pd1 counts that element's sites, in the structure's order.", "The formation energy is relative to bcc V, fcc Pd (ferromagnetic in r²SCAN, unlike the real metal; the moments lower that metal by about 10 meV per Pd atom) and fcc Ag.", "Our list of phases has no other structure of this formula, so none was compared.", "r²SCAN can give a metal moments that are too large, or that the real one lacks, and can choose the wrong order."], "caution": "Some of these results are doubtful; see the notes after them.", "structure": {"cell": {"a": 8.723, "b": 3.99, "c": 8.891, "beta": 91.5}, "sites": [["V", "2e", 0.0589, 0.25, 0.3808], ["Pd", "2e", 0.1304, 0.25, 0.6814], ["Pd", "2e", 0.3405, 0.25, 0.302], ["Pd", "2e", 0.5522, 0.25, 0.8997], ["Pd", "2e", 0.775, 0.25, 0.5055], ["Pd", "2e", 0.8509, 0.25, 0.7998], ["Pd", "2e", 0.9526, 0.25, 0.1068], ["Ag", "2e", 0.2485, 0.25, 0.9947], ["Ag", "2e", 0.4491, 0.25, 0.5981], ["Ag", "2e", 0.652, 0.25, 0.2061]], "relaxed_in": "r²SCAN", "before_relaxation": {"source": "a calculated one from the Alexandria database", "space_group": "P2_1/m", "cell": {"a": 8.778, "b": 4.017, "c": 9.021, "beta": 92.09}, "sites": [["V", "2e", 0.0626, 0.25, 0.3733], ["Pd", "2e", 0.1248, 0.25, 0.6766], ["Pd", "2e", 0.341, 0.25, 0.302], ["Pd", "2e", 0.5518, 0.25, 0.8999], ["Pd", "2e", 0.7808, 0.25, 0.5069], ["Pd", "2e", 0.8501, 0.25, 0.7996], ["Pd", "2e", 0.953, 0.25, 0.1075], ["Ag", "2e", 0.2485, 0.25, 0.9934], ["Ag", "2e", 0.4478, 0.25, 0.5977], ["Ag", "2e", 0.6537, 0.25, 0.2078]]}}, "values": {"formation_energy_eV_per_atom": -0.141, "energy_above_hull_meV_per_atom": 24, "cohesive_energy_eV_per_atom": 3.93, "band_gap_eV": 0.0, "states_at_fermi_level_per_eV_per_atom": 0.67, "unenhanced_sommerfeld_coefficient_mJ_per_K2_per_mol_of_atoms": 1.59, "density_g_per_cm3": 10.87, "volume_Å3_per_atom": 15.47, "magnetic_order": "antiferromagnetic", "kind_of_order_is_decided_in_this_method": true, "net_moment_μB_per_formula_unit": 0.0, "dimensions_of_bonding": 3, "is_polar": false, "nearest_neighbours_Å": {"V–Pd": 2.57, "Pd–Pd": 2.68, "Pd–Ag": 2.77}, "neighbours": {"V": "10 Pd at 2.57 to 2.74 Å and 2 V at 3.11 Å [cuboctahedron]", "Pd1 and Pd4": "3 V at 2.64 to 2.74 Å, 5 Pd at 2.68 to 2.85 Å and 4 Ag at 2.84 to 2.98 Å [cuboctahedron]", "Pd2": "1 V at 2.57 Å, 6 Pd (2 at 2.74, 2 at 2.83 and 2 at 2.86 Å) and 5 Ag at 2.77 to 2.87 Å [cuboctahedron]", "Pd3": "5 Pd (1 at 2.78, 2 at 2.84 and 2 at 2.86 Å) and 7 Ag at 2.79 to 2.84 Å [cuboctahedron]", "Pd5": "8 Pd at 2.68 to 2.85 Å, 2 V at 2.69 Å and 2 Ag at 2.86 Å [cuboctahedron]", "Pd6": "1 V at 2.58 Å, 7 Pd (2 at 2.75, 3 at 2.85 and 2 at 2.89 Å) and 4 Ag at 2.79 Å [cuboctahedron]", "Ag1": "10 Pd at 2.79 to 2.94 Å and 2 Ag at 2.83 Å [cuboctahedron]", "Ag2 and Ag3": "8 Pd at 2.77 to 2.98 Å and 4 Ag at 2.81 to 2.83 Å [cuboctahedron]"}, "shortest_distances_of_other_pairs_Å": {"V–Ag": 3.84}, "lowest_mixture_of_other_formulas": [{"formula": "VPd5", "space_group": "Cmmm", "share_of_atoms": 0.6, "formation_energy_eV_per_atom": -0.224, "structure_is_from": "Alexandria"}, {"formula": "PdAg3", "space_group": "P4/mmm", "share_of_atoms": 0.4, "formation_energy_eV_per_atom": -0.075, "structure_is_by_analogy": true}], "energy_above_that_mixture_meV_per_atom": 24}, "notes_on_the_results": {"notes": ["A non-collinear magnetic order, of which none was calculated, is likely to be lower.", "In its magnetic order, a distortion shifts atoms by up to 0.04 Å, which is averaged out in the structure that is given."]}, "run_times": {"relaxation_and_ground_state": ["The learned potential PET-OMat, first guess at the structure, which DFT may not use (20 atoms): 7 s on 4 vCPUs (AMD EPYC).", "r²SCAN single point (20 atoms, 36 k-points, spin-polarised): 46 s on 4 vCPUs (Intel Xeon).", "r²SCAN single point, 14 runs: from 16 s (20 atoms, 108 k-points, light settings) to 4.2 min (40 atoms, 150 k-points, spin-polarised) on 16 vCPUs (Intel Xeon), summing to 19 min.", "r²SCAN relaxation, 2 runs (spin-polarised): 84 s (20 atoms, 126 k-points, 4 steps) and 11 min (40 atoms, 75 k-points, 11 steps) on 16 vCPUs (Intel Xeon).", "r²SCAN single point with band energies, 2 runs (40 atoms, 150 k-points, bands at 107 k-points, spin-polarised): 5.6 to 8.7 min each on 16 vCPUs (Intel Xeon).", "Together these used 12 vCPU-hours."]}}